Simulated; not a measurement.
{"formula": "FeF2", "space_group": "C2/m", "property": "band gap and magnetic moments under pressure", "method": {"name": "r²SCAN+U (U = 2.5 eV on Fe), from cells of slightly less and more volume with the shape and atoms relaxed, at 0 K", "program": "dft", "known_error": "In our tests of r²SCAN on nine mostly stiff crystals without moments, the gap's dE/d ln V was on average 1.0 eV from the measured one and its dE/dP 7 meV per GPa, though a soft crystal's error per GPa can be many times that, and those tests say nothing of a magnet's slopes."}, "notes": ["The remaining notes are on the crystal's structure and ground state.", "In our tests on five chlorides and bromides, the gap in r²SCAN with a U was up to 1.5 eV too narrow. We have tested no fluoride, whose gap may be several eV too narrow.", "r²SCAN+U can choose the wrong magnetic order, or give one to a crystal that really has none."], "caution": "Some of these results are doubtful; see the notes after them.", "structure": {"cell": {"a": 14.701, "b": 3.327, "c": 4.701, "beta": 95.23}, "sites": [["Fe", "2a", 0, 0, 0], ["Fe", "4i", 0.3405, 0, 0.4551], ["F", "4i", 0.0912, 0, 0.3408], ["F", "4i", 0.2378, 0, 0.7141], ["F", "4i", 0.4311, 0, 0.1647]], "relaxed_in": "r²SCAN+U (U = 2.5 eV on Fe)", "starting_structure": "a calculated one from the Alexandria database"}, "values": {"gap_slope_with_pressure_meV_per_GPa": 17.3, "gap_slope_with_log_volume_eV": -0.64, "least_direct_gap_slope_with_log_volume_eV": null, "log_moment_slope_with_log_volume": 0.02, "hydrostatic_bulk_modulus_GPa": 37.1}, "measured": ["Measured on FeF2 (rutile, P42/mnm): bulk modulus 100 GPa (single crystal, 298 K, isothermal, high-pressure X-ray diffraction).", "Measured on FeF2 (P42/mnm): bulk modulus 100 GPa.", "Measured on FeF2 (rutile, P42/mnm): bulk modulus 99.6 GPa (isothermal, ultrasonic)."], "ground_state": {"method": "r²SCAN+U", "program": "dft", "energy_above_hull_meV_per_atom": 39, "band_gap_eV": 2.8, "magnetic_order": "ferrimagnetic"}, "notes_on_the_results": {"notes": ["With 2% less and more volume (steps of 0.02 in ln V), and the shape and atoms relaxed, in the same magnetic order, the pressure changes by +0.70 and −0.79 GPa, which is a bulk modulus of 37.1 GPa. Each 1% of volume changes a by 0.19%, b by 0.07% and c by 0.61%, and the angles too.", "The r²SCAN+U gap changes by +9 meV when squeezed and by −16 meV when stretched, so dE/d ln V is −0.64 eV and dE/dP is 17.3 meV per GPa. The two sides differ, so that slope is rough.", "The least direct gap changes by −5 meV when squeezed and by −3 meV when stretched. Those make no single slope. The squeezed side alone gives a dE/d ln V of 0.26 eV and the stretched side −0.17, and neither counts as a result.", "The integral of the spin density's size, which is 1.30 μB per atom, changes by −0.03% when squeezed and by +0.04% when stretched, so d ln m/d ln V is 0.02. The net moment doesn't change.", "Its elastic constants give a hydrostatic bulk modulus of 33.6 GPa instead, so the modulus and any slopes are rough.", "A slope of under 1 eV in the volume is within the method's error, so even its sign is unsure.", "The remaining notes are on the crystal's structure and ground state.", "The crystal lies 39 meV per atom above another structure of this formula, a measured one (COD 9007536) in space group P4_2/mnm."]}, "run_times": {"this_property": ["r²SCAN+U relaxation in a fixed cell, 9 runs (9 atoms, 336 k-points, spin-polarised): from 15 s to 61 s (both of those: 4 steps) on 16 vCPUs, summing to 4.1 min.", "r²SCAN+U single point with band energies, 3 runs (9 atoms, 336 k-points, spin-polarised): from 7 s (bands at 79 k-points) to 14 s (bands at 65 k-points) on 16 vCPUs, summing to 32 s.", "Together these used 74 vCPU-minutes."]}}